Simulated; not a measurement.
{"stack_from_the_bottom_up": "N-terminated rock-salt TaN(111) | Si-terminated CoSi2(111)", "subject": "The electrical resistance and the adhesion of a clean, sharp join of two conductors, as at the floor of a via in a chip's wiring.", "series": ["Sharp joins of CoSi2 and rock-salt TaN (what changes is their faces or their orientation, and with those the strains of the match)", "Sharp joins with N-terminated rock-salt TaN(111) (what changes is the other conductor, and with it the match of the lattices)", "Sharp joins with Si-terminated CoSi2(111) (what changes is the other conductor, and with it the match of the lattices)"], "method": {"structure": "Plane-wave PAW r²SCAN in our DFT code, at 0 K, with a smooth cutoff centred on 510 eV and no spin–orbit coupling. The slab has 212 atoms and 109 Å², with vacuum beyond it and a dipole correction. Its crystals share one plane lattice, at which each bulk was relaxed along the normal. Each lead's outer planes keep that bulk's spacing, and the upper ones move as one block. The rest was relaxed with 8 k-points in the plane and 0.2 eV of Gaussian smearing, without spin.", "search": "The search had two stages. In the first, the learned potentials PET-MAD-XS and PET-MAD tried 630 relaxations and short anneals. Those varied each crystal's translation and twin, and the number of each lead's atoms at its face (by whole formula units), which come from or go to its bulk. They kept only unmixed forms whose crystals stayed near their sites beneath their outermost atoms, of which r²SCAN relaxed 7. But this face of TaN can rebuild, so in the second stage it relaxed 7 starts that were made by a fixed rule. Under a perfect face of the conductor, one Ta atom of the outer plane, or about a third, two thirds or all of them, were lifted 1.9 Å, through the N plane. In another start that N plane was slipped sideways. One more Ta was lifted in the first stage's lowest form, and in the second's for as long as that gained. A slip that ended low was tried with the first stage's other counts of atoms too. On the relaxations' k-points the second stage's lowest ended 0.18 J/m² (16% of the work that is given) under the first's, and the lowest on finer k-points is given. Each of those starts had one translation and twin, so a lower form may well exist, and no barrier to rebuilding was calculated. The quoted tests of the search, the relaxed depth and the occupations don't cover a rebuilt form such as this one. The faces' cuts, their orientation and the repeat were chosen, and no deeper mixing or reaction was tried.", "resistance": "Landauer transmission at zero bias between two semi-infinite perfect crystals, from plane-wave PAW DFT in our DFT code, in r²SCAN, PBEsol and LAK (the meta-GGA of Lebeda, Aschebrock and Kümmel), all on one structure. The junction's potential comes from a slab of 410 atoms, with about 15 Å or more of each crystal, k-points that span 38 Å or more, a Gaussian smearing of 0.1 eV and no search for lower electronic states. Each crystal's potential comes from a bulk run of its own. The plane waves fade out smoothly around 510 eV in r²SCAN, 480 eV in PBEsol and 570 eV in LAK. The conductance per area, G, is averaged over the electrons' energies at 300 K, with the atoms at rest, and is summed over 52 inequivalent k-points in r²SCAN, on a fixed mesh of 10×10. With G₁ and G₂ the perfect crystals' ballistic conductances, the specific resistance is 1/G − (1/G₁ + 1/G₂)/2, a formula that takes the arriving electrons' directions to be randomised. 1 fΩ m² is 10⁻¹⁵ Ω m².", "adhesion": "The work of adhesion parts two materials. A bare lead is left with a perfect, pure face, for which any atoms come from or go to its bulk. The lower TaN was also relaxed bare from its form in the stack, which ended 0.59 J/m² (53.3% of the work) over that face. Each half keeps the stack's plane lattice, and was shaken and relaxed by r²SCAN, with no search for reconstructions. The energies are single points with 16 k-points and 0.15 eV of smearing, extrapolated to none, each with a search for lower electronic states, which tries other magnetic orders in r²SCAN only. PBEsol and RPBE use r²SCAN's structures, scaled evenly to their own mean volume of the two leads."}, "checks_and_errors": {"resistance": "This method missed its lab check. On sharp joins of 27 pairs of elemental metals, the main method differed from the resistances measured in cold, mostly sputtered multilayers by a factor of 1.8 on average, with 16 too high, and several off by over threefold. A magnet counted by a quarter of the sum of its two spins' resistances. Without the 4 pairs that mix most in those samples the mean factor was 1.6. Where two pairs' measurements differ by over 75%, it ordered them rightly 83% of the time. Through a layer of h-BN it was many orders of magnitude under the one measurement, whose transferred sheet may not have been in clean contact. We found no usable measurement for a conducting liner, a residue or a compound's join. As a second code, SIESTA with TBtrans repeated 88 of our smaller junctions in PBEsol, on the same structures and by the same formula. Of those, 53 had a liner or residue, and 81 were drawn at random. It gave no result on 2 more. It hadn't finished 2 more. Our DFT code's whole resistance differed from SIESTA's by a median 1.9%, and by at most 17%.", "adhesion": "Works of adhesion missed our lab check, on 12 similar pairs, nearly all with Cu. Clean cells at 0 K differed from the measurements, most of which were made hot, by 99% of their size on average (10 too high).", "our_tests_of_these_stacks": "In 12 stacks, longer leads with refined k-points moved the resistance by under 4%, but by 9% through graphene. In eight, denser k-points moved the work by under 1%. Relaxing 4 Å more of each lead moved the work by up to 3%, and the resistance by up to 4% in six joins and by 5, 9 and 21% through three crystalline films. In 12 joins drawn at random, a search of twice the effort from another seed found a form over 0.01 J/m² lower once, by 0.02 J/m². Another orientation can change both values far more. ", "limits": "A real join is often rough, mixed or contaminated. A small repeat has no widely spaced misfit dislocations, and fixes the crystals' orientation and strain. Rock-salt TaN is an exception to that test of the relaxed depth. Against most of our conductors the main method rebuilds this face of TaN, which can raise the resistance severalfold or more, while PBEsol often prefers it whole. A real interface needn't reach its lowest form, so the values are only a rough guide to one."}, "layers_in_r²SCAN": {"lower TaN": {"crystal": "rock salt", "surface_cells": 13, "principal_strains_in_the_plane_percent": [0.3, 0.3], "strain_along_the_normal_percent": -0.4}, "upper CoSi2": {"crystal": "fluorite", "surface_cells": 9, "principal_strains_in_the_plane_percent": [-0.3, -0.3], "strain_along_the_normal_percent": 0.2, "least_angle_between_its_closest_rows_of_metal_or_Si_atoms_and_those_of_the_crystal_below_deg": 14}, "atoms_added_to_the_lower_and_the_upper_lead's_perfect_face": [0, 0]}, "resistance": {"by_method": {"r²SCAN": {"conductance_per_fOhm_m2": 0.1042, "perfect_crystal's_ballistic_conductance_per_fOhm_m2": {"lower TaN": 1.67, "upper CoSi2": 0.831}, "percent_of_channels_reflected": {"lower TaN": 93.8, "upper CoSi2": 87.5}, "percent_that_must_reflect_for_want_of_a_channel_at_the_same_wavevector_of_this_cell": {"lower TaN": 51.0, "upper CoSi2": 1.0}, "change_in_the_resistance_on_every_other_k_point_percent": 1.2}, "PBEsol": {"conductance_per_fOhm_m2": 0.1235, "perfect_crystal's_ballistic_conductance_per_fOhm_m2": {"lower TaN": 1.68, "upper CoSi2": 0.844}, "percent_of_channels_reflected": {"lower TaN": 92.6, "upper CoSi2": 85.4}, "percent_that_must_reflect_for_want_of_a_channel_at_the_same_wavevector_of_this_cell": {"lower TaN": 50.0, "upper CoSi2": 0.0}, "change_in_the_resistance_on_every_other_k_point_percent": 1.6}, "LAK": {"conductance_per_fOhm_m2": 0.0939, "perfect_crystal's_ballistic_conductance_per_fOhm_m2": {"lower TaN": 1.67, "upper CoSi2": 0.821}, "percent_of_channels_reflected": {"lower TaN": 94.4, "upper CoSi2": 88.6}, "percent_that_must_reflect_for_want_of_a_channel_at_the_same_wavevector_of_this_cell": {"lower TaN": 51.0, "upper CoSi2": 0.0}, "change_in_the_resistance_on_every_other_k_point_percent": 1.2}, "PBEsol+SOC": {"no_result": "It ran out of memory."}}, "range_across_methods_as_percent_of_their_mean": 29.6, "what_it_adds_to_a_via_of_10_by_10_nm_in_r²SCAN_ohm": 86.9, "specific_resistance_if_the_join_scattered_every_electron_at_random_from_r²SCAN's_leads_fOhm_m2": 0.9, "from_a_separate_search_with_only_the_TaN's_outer_two_planes_free": {"form": "It's that search's lowest form with whole leads, whereas the given form is rebuilt, so the two differ in more than their depth.", "atoms_added_to_the_lower_and_the_upper_lead's_perfect_face": [0, 0], "doubts": ["Some of these results are doubtful; see the notes after them."], "notes_on_the_results": {"doubts": ["In r²SCAN, PBEsol, LAK and PBEsol+SOC: a crystal's potential in the slab strays from its bulk's by over 0.15 eV somewhere, so the slab may be too short."]}}}, "adhesion": {"lower TaN | upper CoSi2": {"work_of_adhesion_J_m2": {"r²SCAN": 1.11, "PBEsol": 0.92, "RPBE": 0.71}, "work_functions_of_the_parted_faces_in_r²SCAN_eV": {"lower half": 5.32, "upper half": 5.17}}}, "other_low_forms": [{"r²SCAN_energy_over_the_given_form_J_m2": 0.014, "notes": ["At the TaN's face with the upper CoSi2, 9 of the outer plane's 13 Ta atoms in a repeat lie 1.8 to 2.4 Å out from their sites, beyond the outer N plane's mean height."]}, {"r²SCAN_energy_over_the_given_form_J_m2": 0.267, "PBEsol_single_point_energy_over_the_given_form_J_m2": -0.281, "RPBE_single_point_energy_over_the_given_form_J_m2": 0.392, "doubts": ["Some of these results are doubtful; see the notes after them."], "notes": ["It's the lowest relaxed form whose crystals are whole, and rebuilt ones that aren't listed may lie under it."], "notes_on_the_results": {"doubts": ["In r²SCAN: a crystal's potential in the slab strays from its bulk's by over 0.15 eV somewhere, so the slab may be too short."]}}], "with_copper_for_comparison": {"N-terminated rock-salt TaN(111) | Cu(111)": {"work_of_adhesion_J_m2": {"r²SCAN": 1.37, "PBEsol": 1.19, "RPBE": 0.79}, "notes": ["It's that search's lowest form with whole leads, whereas the given form is rebuilt, so the two differ in more than their depth.", "Its TaN's face is rebuilt, and its lowest whole form has 2.51 fΩ m² in r²SCAN.", "In r²SCAN a form that is only 0.008 J/m² higher has 1.32 times this resistance, so the value hangs on which of them forms."]}, "Cu(111) | Si-terminated CoSi2(111)": {"work_of_adhesion_J_m2": {"r²SCAN": 2.65, "PBEsol": 2.8, "RPBE": 1.95}}}, "bonds_and_charges_in_r²SCAN": {"lower TaN | upper CoSi2": {"about": "The lower TaN's first layer here also takes in atoms from beneath its outermost ones, and the spacing counts from the mean height of them all.", "their_ranges_of_heights_A": [1.66, 0.17], "pairs_of_the_two_materials": {"N-Si": {"shortest_A": 2.93}, "N-Co": {"shortest_A": 3.26}, "Ta-Si": {"shortest_A": 2.52, "within_3.07_A": {"per_nm2": 6.4, "mean_A": 2.67}}, "Ta-Co": {"shortest_A": 2.59, "within_3.3_A": {"per_nm2": 5.5, "mean_A": 2.91}}}, "atoms_at_the_interface": {"lower TaN": {"N": {"atoms": 13, "mean_bader_charge_e": -1.56}, "Ta": {"atoms": 4, "mean_bader_charge_e": 2.12}}, "upper CoSi2": {"Si": {"atoms": 9, "mean_bader_charge_e": 0.31}}}}, "the leads' deeper relaxed planes": {"lower TaN": {"Ta": {"atoms": 22, "mean_bader_charge_e": 2.18}, "N": {"atoms": 26, "mean_bader_charge_e": -1.82}}, "upper CoSi2": {"Si": {"atoms": 27, "mean_bader_charge_e": 0.59}, "Co": {"atoms": 9, "mean_bader_charge_e": -1.19}}}, "net_bader_charge_e_per_nm2": {"lower TaN": 1.7, "upper CoSi2": -1.7}}, "notes": ["In r²SCAN a form that is only 0.014 J/m² higher has 1.33 times this resistance, so the value hangs on which of them forms.", "At the TaN's face with the upper CoSi2, 4 of the outer plane's 13 Ta atoms in a repeat lie 1.8 to 2.5 Å out from their sites, beyond the outer N plane's mean height. So that face is N-terminated only as it was cut.", "In single points by PBEsol, a form with whole crystals is lower.", "Its work is counted to the lower of two forms of the bare TaN, rebuilt or as cut, and so needn't be that of a quick cleavage. No cut within the TaN was tried, and one may be weaker.", "The TaN's first layer, whose spacing and charges are given, takes in any Ta that lies as far out as some of its N."], "structure": {"about": "The relaxed slab. Its first 39 atoms and its next 54 are perfect crystal, which the lower and the upper lead continue.", "cell_A": [[11.2426, 0.0, 0.0], [-5.6213, 9.7364, 0.0], [0.0, 0.0, 36.0]], "atoms_A": [["Ta", 7.351, 3.745, 9.028], ["Ta", 6.486, 6.741, 9.028], ["Ta", 0.0, 0.0, 9.028], ["Ta", -0.865, 2.996, 9.028], ["Ta", -1.73, 5.992, 9.028], ["Ta", -2.594, 8.987, 9.028], ["Ta", 2.162, 2.247, 9.028], ["Ta", 1.297, 5.243, 9.028], ["Ta", 0.432, 8.238, 9.028], ["Ta", 5.189, 1.498, 9.028], ["Ta", 4.324, 4.494, 9.028], ["Ta", 3.459, 7.49, 9.028], ["Ta", 8.216, 0.749, 9.028], ["N", 7.783, 5.492, 7.764], ["N", -4.324, 8.488, 7.764], ["N", 0.432, 1.748, 7.764], ["N", -0.432, 4.743, 7.764], ["N", -1.297, 7.739, 7.764], ["N", 3.459, 0.999, 7.764], ["N", 2.594, 3.994, 7.764], ["N", 1.73, 6.99, 7.764], ["N", 6.486, 0.25, 7.764], ["N", 5.621, 3.245, 7.764], ["N", 4.756, 6.241, 7.764], ["N", 3.892, 9.237, 7.764], ["N", 8.648, 2.497, 7.764], ["Ta", 6.054, 4.993, 6.5], ["Ta", 5.189, 7.989, 6.5], ["Ta", 9.945, 1.248, 6.5], ["Ta", -2.162, 4.244, 6.5], ["Ta", -3.027, 7.24, 6.5], ["Ta", 1.73, 0.499, 6.5], ["Ta", 0.865, 3.495, 6.5], ["Ta", 0.0, 6.491, 6.5], ["Ta", -0.865, 9.487, 6.5], ["Ta", 3.892, 2.746, 6.5], ["Ta", 3.027, 5.742, 6.5], ["Ta", 2.162, 8.738, 6.5], ["Ta", 6.919, 1.997, 6.5], ["Si", -3.699, 9.391, 24.016], ["Si", 0.048, 9.391, 24.016], ["Si", 3.796, 9.391, 24.016], ["Si", 5.67, 6.146, 24.016], ["Si", -1.825, 6.146, 24.016], ["Si", 1.922, 6.146, 24.016], ["Si", 3.796, 2.9, 24.016], ["Si", 7.543, 2.9, 24.016], ["Si", 0.048, 2.9, 24.016], ["Co", 1.922, 1.818, 24.789], ["Co", 5.67, 1.818, 24.789], ["Co", 9.417, 1.818, 24.789], ["Co", 5.669, 8.309, 24.789], ["Co", -1.825, 8.309, 24.789], ["Co", 1.922, 8.309, 24.789], ["Co", 3.796, 5.064, 24.789], ["Co", 7.543, 5.064, 24.789], ["Co", 0.048, 5.064, 24.789], ["Si", 3.796, 0.737, 25.563], ["Si", 7.543, 0.737, 25.563], ["Si", 0.048, 0.737, 25.563], ["Si", -3.699, 7.227, 25.563], ["Si", 0.048, 7.227, 25.563], ["Si", 3.796, 7.227, 25.563], ["Si", 5.67, 3.982, 25.563], ["Si", -1.825, 3.982, 25.563], ["Si", 1.922, 3.982, 25.563], ["Si", 5.669, 8.309, 27.092], ["Si", -1.825, 8.309, 27.092], ["Si", 1.922, 8.309, 27.092], ["Si", 3.796, 5.064, 27.092], ["Si", 7.543, 5.064, 27.092], ["Si", 0.048, 5.064, 27.092], ["Si", 1.922, 1.818, 27.092], ["Si", 5.67, 1.818, 27.092], ["Si", 9.417, 1.818, 27.092], ["Co", 0.048, 0.737, 27.865], ["Co", 3.796, 0.737, 27.865], ["Co", 7.543, 0.737, 27.865], ["Co", 3.796, 7.227, 27.865], ["Co", -3.699, 7.227, 27.865], ["Co", 0.048, 7.227, 27.865], ["Co", 1.922, 3.982, 27.865], ["Co", 5.67, 3.982, 27.865], ["Co", -1.825, 3.982, 27.865], ["Si", -3.699, 9.391, 28.639], ["Si", 0.048, 9.391, 28.639], ["Si", 3.796, 9.391, 28.639], ["Si", 5.67, 6.146, 28.639], ["Si", -1.825, 6.146, 28.639], ["Si", 1.922, 6.146, 28.639], ["Si", 3.796, 2.9, 28.639], ["Si", 7.543, 2.9, 28.639], ["Si", 0.048, 2.9, 28.639], ["N", 0.447, 1.782, 15.084], ["N", -0.439, 4.792, 15.125], ["N", -1.303, 7.838, 15.028], ["N", 3.409, 1.087, 15.347], ["N", 2.584, 4.098, 15.282], ["N", 1.635, 7.118, 15.14], ["N", 6.4, 0.306, 14.944], ["N", 5.532, 3.27, 15.144], ["N", 4.667, 6.318, 15.056], ["N", 3.83, 9.36, 15.009], ["N", 8.613, 2.521, 15.064], ["N", 7.758, 5.504, 15.097], ["N", -4.368, 8.516, 15.152], ["Ta", 10.024, 1.324, 14.161], ["Ta", -2.168, 4.249, 15.839], ["Ta", -3.126, 7.318, 14.081], ["Ta", 1.61, 0.53, 16.008], ["Ta", 1.141, 3.578, 14.137], ["Ta", -0.106, 6.527, 14.213], ["Ta", -1.117, 9.719, 14.267], ["Ta", 3.818, 2.872, 16.605], ["Ta", 3.031, 5.92, 15.937], ["Ta", 2.143, 8.791, 14.215], ["Ta", 6.765, 2.143, 14.218], ["Ta", 5.915, 5.021, 14.198], ["Ta", 5.232, 8.075, 13.968], ["N", -0.797, 2.949, 12.748], ["N", -1.691, 6.142, 12.774], ["N", -2.469, 9.013, 12.749], ["N", 2.101, 2.382, 12.769], ["N", 1.204, 5.228, 12.811], ["N", 0.501, 8.195, 12.698], ["N", 5.199, 1.424, 12.707], ["N", 4.468, 4.535, 12.663], ["N", 3.404, 7.691, 12.795], ["N", 8.194, 0.808, 12.695], ["N", 7.181, 3.706, 12.813], ["N", 6.466, 6.62, 12.794], ["N", 11.1, 0.091, 12.72], ["Ta", 8.652, 2.723, 11.652], ["Ta", 7.884, 5.366, 11.658], ["Ta", -4.318, 8.539, 11.774], ["Ta", 0.488, 1.686, 11.458], ["Ta", -0.631, 4.727, 11.594], ["Ta", -1.199, 7.781, 11.337], ["Ta", 3.249, 1.126, 11.703], ["Ta", 2.748, 4.157, 11.693], ["Ta", 1.881, 6.853, 11.659], ["Ta", 6.481, 0.224, 11.412], ["Ta", 5.569, 3.165, 11.383], ["Ta", 4.639, 6.382, 11.604], ["Ta", 3.834, 9.302, 11.335], ["N", -2.184, 4.259, 10.158], ["N", -3.116, 7.237, 10.338], ["N", 1.77, 0.367, 10.254], ["N", 0.856, 3.558, 10.319], ["N", 0.127, 6.415, 10.308], ["N", -0.974, 9.634, 10.268], ["N", 3.751, 2.736, 10.285], ["N", 3.062, 5.719, 10.2], ["N", 2.102, 8.575, 10.258], ["N", 7.054, 2.002, 10.276], ["N", 6.077, 5.073, 10.309], ["N", 5.304, 8.002, 10.282], ["N", 9.874, 1.395, 10.274], ["Si", 5.776, 1.744, 17.961], ["Si", 9.399, 1.781, 17.978], ["Si", 1.875, 1.94, 18.106], ["Si", -1.819, 8.294, 18.053], ["Si", 1.913, 8.322, 18.033], ["Si", 5.674, 8.314, 17.993], ["Si", 7.489, 5.106, 18.043], ["Si", 0.056, 5.115, 17.998], ["Si", 3.891, 5.048, 18.135], ["Co", 5.691, 3.922, 18.664], ["Co", -1.842, 3.992, 18.398], ["Co", 1.931, 4.058, 18.656], ["Co", 3.771, 0.758, 18.57], ["Co", 7.58, 0.718, 18.705], ["Co", 0.077, 0.735, 18.544], ["Co", -3.717, 7.243, 18.695], ["Co", 0.049, 7.244, 18.699], ["Co", 3.786, 7.216, 18.541], ["Si", 7.572, 2.892, 19.428], ["Si", 0.011, 2.936, 19.391], ["Si", 3.804, 2.887, 19.477], ["Si", 0.029, 9.412, 19.428], ["Si", 3.833, 9.369, 19.415], ["Si", -3.686, 9.401, 19.456], ["Si", -1.829, 6.139, 19.418], ["Si", 1.919, 6.183, 19.475], ["Si", 5.67, 6.145, 19.443], ["Si", 3.797, 0.737, 20.932], ["Si", 7.566, 0.736, 20.975], ["Si", 0.051, 0.746, 20.905], ["Si", -3.696, 7.239, 20.977], ["Si", 0.053, 7.238, 20.978], ["Si", 3.806, 7.238, 20.917], ["Si", 5.691, 3.98, 20.962], ["Si", -1.83, 3.99, 20.888], ["Si", 1.922, 4.004, 20.956], ["Co", 3.796, 2.902, 21.718], ["Co", 7.57, 2.908, 21.715], ["Co", 0.037, 2.913, 21.676], ["Co", -3.699, 9.414, 21.723], ["Co", 0.047, 9.409, 21.717], ["Co", 3.825, 9.387, 21.713], ["Co", 5.669, 6.15, 21.713], ["Co", -1.824, 6.134, 21.709], ["Co", 1.94, 6.163, 21.737], ["Si", 5.682, 1.833, 22.491], ["Si", 9.433, 1.815, 22.481], ["Si", 1.91, 1.838, 22.487], ["Si", -1.825, 8.311, 22.481], ["Si", 1.932, 8.33, 22.482], ["Si", 5.683, 8.312, 22.485], ["Si", 7.544, 5.066, 22.489], ["Si", 0.058, 5.066, 22.484], ["Si", 3.805, 5.064, 22.492]]}, "run_times": ["r²SCAN relaxation of a bulk crystal, in our DFT code, 2 runs (2 to 3 atoms): 5 to 6 s each on 8 vCPUs (AMD EPYC).", "r²SCAN relaxation of the bulk crystals on their common plane lattice, in our DFT code (2 atoms): 37 s on 16 vCPUs (AMD EPYC).", "search for the stack's forms with the learned potentials PET-MAD-XS and PET-MAD, 4 runs (212 atoms): 1,694 to 2,955 s each on 16 vCPUs (AMD EPYC).", "r²SCAN relaxation of the stack, in our DFT code, which ended unfinished (212 atoms): 6,953 s on 32 vCPUs (Intel Xeon).", "r²SCAN relaxation of the stack, in our DFT code, 10 runs (209 to 215 atoms): 46 to 158 s each on one H100.", "r²SCAN relaxation of the stack, in our DFT code, 12 runs (209 to 218 atoms): 540 to 18,147 s each on 32 vCPUs (AMD EPYC, Intel Xeon).", "r²SCAN single point of a strained bulk crystal, in our DFT code (3 atoms): 39 s on 16 vCPUs (Intel Xeon).", "r²SCAN relaxation of the stack, in our DFT code, which ended unfinished, 2 runs (212 atoms): 280 to 332 s each on one H100.", "r²SCAN single point, in our DFT code, 8 runs (104 to 215 atoms): 41 to 199 s each on one H100.", "r²SCAN relaxation of one of the parted halves, in our DFT code, 2 runs (104 atoms): 699 to 906 s each on 16 vCPUs (AMD EPYC).", "r²SCAN single point, in our DFT code, in which at least one calculation stopped for want of memory: 597 s on 16 vCPUs (AMD EPYC).", "PBEsol relaxation of a bulk crystal, in our DFT code (2 atoms): 8 s on 16 vCPUs (Intel Xeon 6975P-C).", "PBEsol relaxation of a bulk crystal, in our DFT code (3 atoms): 8 s on 8 vCPUs (AMD EPYC).", "PBEsol single point, in our DFT code, in which at least one calculation stopped for want of memory: 612 s on 16 vCPUs (Intel Xeon).", "PBEsol single point, in our DFT code, 4 runs (104 to 212 atoms): 26 to 72 s each on one H100.", "RPBE relaxation of a bulk crystal, in our DFT code (2 atoms): 8 s on 16 vCPUs (Intel Xeon 6975P-C).", "RPBE relaxation of a bulk crystal, in our DFT code (3 atoms): 11 s on 8 vCPUs (AMD EPYC).", "RPBE single point, in our DFT code, in which at least one calculation stopped for want of memory: 278 s on 16 vCPUs (AMD EPYC).", "RPBE single point, in our DFT code, 4 runs (104 to 212 atoms): 27 to 70 s each on one H100.", "r²SCAN relaxation of one of the parted halves, in our DFT code (108 atoms): 19 s on one H100.", "r²SCAN transmission in our DFT code, 5 runs (371 to 410 atoms): 229 to 612 s each on one H100.", "PBEsol transmission in our DFT code, 2 runs (371 to 410 atoms): 226 to 235 s each on one H100.", "LAK transmission in our DFT code, 2 runs (371 to 410 atoms): 333 s each on one H100.", "transmission in our DFT code, with no result as it ran out of memory, 3 runs: 41 to 269 s each on one H100.", "PBEsol+SOC transmission in our DFT code, in which at least one calculation stopped for want of memory, 3 runs: 3 to 4 s each on 32 vCPUs (AMD EPYC).", "PBEsol+SOC transmission in our DFT code (371 atoms): 2,133 s on one H100."]}